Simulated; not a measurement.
{"formula": "GeSiTe3", "space_group": "P-31m", "property": "electric field gradients and quadrupole couplings", "method": {"name": "r²SCAN+rVV10", "program": "dft", "known_error": "In our tests on 74 crystals, 83 quadrupole couplings of various elements lay typically 10% from the measured ones, and within 25% four times in five, though small ones can be far off."}, "notes": ["The gradients are for atoms at rest. Vzz is the tensor's principal value of largest size. A coupling is the size of eQVzz/h, for the isotope's tabulated quadrupole moment Q (Stone, IAEA, INDC(NDS)-0833, 2021).", "Spin–orbit coupling is left out, which can move the gradients at and beside Te. In our tests it moved some heavy elements' by next to nothing, and Bi's in Bi₂Se₃ by over half."], "caution": "Some of these results are doubtful; see the notes after them.", "values": {"sites": {"Ge": {"Vzz_1e21_V_per_m2": 1.55, "asymmetry": 0.0, "Vzz_axis": "along c", "isotope": "73Ge", "quadrupole_coupling_size_MHz": 7.33, "highest_NQR_line_MHz": 1.22}, "Si": {"Vzz_1e21_V_per_m2": -2.24, "asymmetry": 0.0}, "Te": {"Vzz_1e21_V_per_m2": 28.4, "asymmetry": 0.34}}}, "structure": {"cell": {"a": 6.88, "c": 7.075}, "sites": [["Ge", "2c", "1/3", "2/3", 0], ["Si", "2e", 0, 0, 0.1633], ["Te", "6k", 0.3491, 0, 0.2658]], "relaxed_in": "r²SCAN+rVV10", "starting_structure": "a calculated one from the Open Quantum Materials Database"}, "ground_state": {"method": "r²SCAN+rVV10", "program": "dft", "energy_above_hull_meV_per_atom": 10, "magnetic_order": "none"}, "notes_on_the_results": {"notes": ["By Löwdin's projections, Ge's p orbital along the axis of Vzz holds 0.74 electrons, and the two across it 0.77 each on average. These counts move charge from anions to cations, so they compare only between sites with like neighbours, and to about 0.03 electron. So small an imbalance says little about the gradient.", "At Si and Te, a coarser mesh of k-points may change the gradient by up to a quarter, or by 0.04 × 10²¹ V/m² where it is small."]}, "run_times": {"this_property": ["r²SCAN+rVV10 single point with electric field gradients, 2 runs (10 atoms): 11 s (900 k-points) and 16 s (12×12×12 k-mesh) on 16 vCPUs (AMD EPYC).", "r²SCAN+rVV10 single point (10 atoms, 7×7×7 k-mesh): 10 s on 16 vCPUs (AMD EPYC).", "Together these used 9.9 vCPU-minutes."]}}